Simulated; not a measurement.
{"formula": "RbNa2AcI6", "space_group": "R3", "property": "electric field gradients and quadrupole couplings", "method": {"name": "r²SCAN+rVV10", "program": "dft", "known_error": "In our tests on 74 crystals, 83 quadrupole couplings of various elements lay typically 10% from the measured ones, and within 25% four times in five, though small ones can be far off."}, "notes": ["The gradients are for atoms at rest. Vzz is the tensor's principal value of largest size. A coupling is the size of eQVzz/h, for the isotope's tabulated quadrupole moment Q (Stone, IAEA, INDC(NDS)-0833, 2021). A site's number counts its element's sites in the structure's order.", "Spin–orbit coupling is left out, which can move the gradients at and beside I. In our tests it moved some heavy elements' by next to nothing, and Bi's in Bi₂Se₃ by over half.", "We haven't compared a gradient at Ac with measurement, so the known error doesn't cover it.", "The remaining notes are on the crystal's structure and ground state.", "The gap of a halide in r²SCAN+rVV10 is typically 25 to 35% too narrow, by our tests.", "With spin–orbit coupling a gap in r²SCAN+rVV10 is usually too narrow, so it needn't be nearer the real one than the gap without."], "caution": "Some of these results are doubtful; see the notes after them.", "structure": {"cell": {"a": 8.269, "c": 22.254}, "sites": [["Rb", "3a", 0, 0, 0], ["Na", "3a", 0, 0, 0.2009], ["Na", "3a", 0, 0, 0.7121], ["Ac", "3a", 0, 0, 0.5202], ["I", "9b", 0.0204, 0.3397, 0.7847], ["I", "9b", 0.0765, 0.7371, 0.2838]], "relaxed_in": "r²SCAN+rVV10", "starting_structure": "a calculated one from the Alexandria database"}, "values": {"sites": {"Rb": {"Vzz_1e21_V_per_m2": 1.72, "asymmetry": 0.0, "isotope": "87Rb", "quadrupole_coupling_size_MHz": 5.54, "highest_NQR_line_MHz": 2.77}, "Na1": {"Vzz_1e21_V_per_m2": -0.014, "asymmetry": 0.0, "isotope": "23Na", "quadrupole_coupling_size_MHz": 0.035, "highest_NQR_line_MHz": 0.017}, "Na2": {"Vzz_1e21_V_per_m2": -0.008, "asymmetry": 0.0, "isotope": "23Na", "quadrupole_coupling_size_MHz": 0.02, "highest_NQR_line_MHz": 0.01}, "Ac": {"Vzz_1e21_V_per_m2": 2.23, "asymmetry": 0.0}, "I1": {"Vzz_1e21_V_per_m2": 9.34, "asymmetry": 0.94, "Vzz_axis": "towards a neighbouring Ac", "isotope": "127I", "quadrupole_coupling_size_MHz": 155, "highest_NQR_line_MHz": 41.5}, "I2": {"Vzz_1e21_V_per_m2": -8.2, "asymmetry": 0.65, "Vzz_axis": "at 72° to its shortest bond (to Na)", "isotope": "127I", "quadrupole_coupling_size_MHz": 136, "highest_NQR_line_MHz": 38.3}}}, "ground_state": {"method": "r²SCAN+rVV10", "program": "dft", "energy_above_hull_meV_per_atom": 67, "magnetic_order": "none"}, "notes_on_the_results": {"notes": ["By Löwdin's projections, I1's p orbital along the axis of Vzz holds 1.77 electrons, and the two across it 1.87 each on average; I2's p orbital along the axis of Vzz holds 1.88 electrons, and the two across it 1.81 each on average. These counts move charge from anions to cations, so they compare only between sites with like neighbours, and to about 0.03 electron. In our tests an imbalance of under 0.2 electron followed the gradient poorly.", "Where the asymmetry is near 1, Vzz's sign and axis say little."]}, "run_times": {"this_property": ["r²SCAN+rVV10 single point with electric field gradients (10 atoms, 98 k-points): 2.4 min on 4 vCPUs (Intel Xeon).", "r²SCAN+rVV10 single point (10 atoms, 98 k-points): 2.7 min on 4 vCPUs (Intel Xeon).", "Together these used 20 vCPU-minutes."]}}